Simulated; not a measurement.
{"formula": "YNiSb", "space_group": "F-43m", "property": "Seebeck coefficient against doping and temperature", "of": {"carriers": "electrons"}, "method": {"name": "Boltzmann equation at a constant relaxation time, on HSE06's bands with spin–orbit coupling, as our own script fitted them to its levels and r²SCAN's", "program": "The DFT code and BoltzTraP2 26.3.1", "known_error": "In our tests on 16 doped crystals with gaps under 1 eV in r²SCAN, it missed 66 measured coefficients by 20 μV/K in the median, and nine in ten by under 70."}, "notes": ["BoltzTraP2 interpolated the bands from 175 k-points that symmetry leaves distinct, and misses further points near the edges by about 1 meV.", "In an intermetallic compound of a transition metal, HSE06 can make the gap far too wide.", "The undoped values hang on the gap, and the coefficient above all on the assumption that electrons and holes have the same relaxation time. At 300 K they hold only for a perfect crystal, since a real one's defects can outnumber so few carriers.", "Each mass is that of one parabolic band with as many electrons and the same conductivity or Seebeck coefficient. Those are of the electrons alone, and count the undoped crystal's own among them.", "While one sign of carrier conducts, the coefficient depends on how the relaxation time changes with energy, and not on its length. The second set of values has scattering in proportion to the density of states, which in doped crystals missed measurements by more, nearly always falling short, and sometimes had the wrong sign.", "The highest power factor is sought among the dopings of 10¹⁷ to 10²¹ per cm³ that give the coefficient the carriers' own sign, and leave the Fermi level within 0.5 eV of the gap.", "Doping only moves the Fermi level in the static crystal's bands, which is crude at 10²¹ per cm³. Phonon drag and polarons are left out, and whether the crystal can be so doped or so heated isn't calculated."], "caution": "Some of these results are doubtful; see the notes after them.", "structure": {"cell": {"a": 6.33}, "sites": [["Y", "4a", 0, 0, 0], ["Ni", "4c", 0.25, 0.25, 0.25], ["Sb", "4b", 0.5, 0.5, 0.5]], "relaxed_in": "r²SCAN", "starting_structure": "a measured one from the Crystallography Open Database"}, "values": {"net_doping_per_cm3": [1e+18, 1e+19, 1e+20, 1e+21], "seebeck_coefficient_microvolt_per_K": {"300 K": [-585, -388, -194, -49], "600 K": [-78, -414, -267, -93], "900 K": [-1, -132, -296, -127]}, "seebeck_coefficient_with_scattering_by_density_of_states_microvolt_per_K": {"300 K": [-551, -360, -170, -37], "600 K": [273, -199, -238, -73], "900 K": [196, 147, -215, -102]}, "conductivity_over_relaxation_time_1e18_per_ohm_m_s": {"300 K": [0.053, 0.53, 5.3, 55], "600 K": [0.24, 0.58, 5.4, 55], "900 K": [1.5, 1.5, 5.6, 54]}, "undoped_seebeck_coefficient_microvolt_per_K": {"300 K": 156, "600 K": 46, "900 K": 14}, "undoped_seebeck_coefficient_with_scattering_by_density_of_states_microvolt_per_K": {"300 K": 603, "600 K": 303, "900 K": 200}, "undoped_conductivity_over_relaxation_time_1e18_per_ohm_m_s": {"300 K": 0.0023, "600 K": 0.25, "900 K": 1.5}, "undoped_carriers_of_each_sign_per_cm3": {"300 K": 1.5e+16, "600 K": 1.7e+18, "900 K": 1.1e+19}, "fermi_level_above_the_conduction_band_bottom_eV": {"300 K": [-0.12, -0.05, 0.02, 0.19], "600 K": [-0.23, -0.16, -0.03, 0.18], "900 K": [-0.27, -0.23, -0.09, 0.17]}, "conductivity_mass_in_electron_masses": {"300 K": [0.54, 0.53, 0.53, 0.51], "600 K": [0.52, 0.52, 0.52, 0.52], "900 K": [0.52, 0.52, 0.52, 0.52]}, "seebeck_mass_in_electron_masses": {"300 K": [2.0, 2.0, 2.0, 1.7], "600 K": [1.8, 1.8, 1.8, 1.6], "900 K": [1.7, 1.7, 1.7, 1.6]}, "highest_power_factor_over_relaxation_time_1e10_W_per_m_K2_s": {"300 K": 21, "600 K": 53, "900 K": 89}, "doping_at_that_power_factor_per_cm3": {"300 K": 2e+20, "600 K": 4e+20, "900 K": 7e+20}, "seebeck_coefficient_at_that_power_factor_microvolt_per_K": {"300 K": -149, "600 K": -150, "900 K": -149}, "gap_of_these_bands_eV": 0.39}, "ground_state": {"method": "r²SCAN", "program": "dft", "energy_above_hull_meV_per_atom": 0, "magnetic_order": "none"}, "notes_on_the_results": {"notes": ["The bands are r²SCAN's, corrected by a fit to HSE06's own levels at 58 k-points. Near the edges the fit misses a point that is left out of it by about 4 meV, on average.", "The bands have a gap of 0.39 eV, against a gap of 0.36 eV in r²SCAN with spin–orbit coupling.", "Within 0.3 eV of their bottom, the conduction bands have minima at X (3 valleys). Valleys with a barrier of under 15 meV between them count as one.", "The undoped crystal's own electrons and holes change the coefficient by 10 μV/K or more up to 10¹⁹ per cm³ at 600 K and up to 10²⁰ at 900 K, and the second set's often at heavier doping and lower temperature too. Those values hang on the gap, and on giving electrons and holes the same relaxation time.", "The remaining notes are on the crystal's structure and ground state.", "Without spin–orbit coupling, a narrow gap in r²SCAN of a compound of Sb, Te, Hg or Tl can be too wide as well as too narrow."]}, "run_times": {"this_property": ["r²SCAN+SOC single point with band energies, 5 runs (3 atoms, 7×7×7 k-mesh): from 9 s (bands at 10 k-points) to 27 s (bands at 91 k-points) on 4 vCPUs (AMD EPYC), summing to 83 s.", "Gaussian-process model of a hybrid's correction to the bands, 3 runs: 1 s each on 4 vCPUs (Intel Xeon), summing to 3 s.", "HSE06+SOC single point with band energies, 2 runs (3 atoms, 5×5×5 k-mesh, light settings): 49 s (bands at 20 k-points) and 59 s (bands at 28 k-points) on 16 vCPUs (AMD EPYC).", "BoltzTraP2, band interpolation and Boltzmann transport (3 atoms, 10 bands, 175 irreducible k-points): 18 s on 4 vCPUs (Intel Xeon).", "BoltzTraP2, band interpolation and search for valleys (3 atoms, 10 bands, 175 irreducible k-points): 30 s on 4 vCPUs (Intel Xeon).", "Together these used 38 vCPU-minutes."]}}